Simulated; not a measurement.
{"series": "on bare Si(100), with buckled dimers (p(2×2)): AlMe₃ monomer loses one Me after another, the first as it arrives from the gas", "what_changes": "the number of ligands already lost", "about": "These values are gathered from the members' own records, and the series may have further members that aren't given here. A pair of members is compared in the methods that have both. The methods disagree on it if two put it in opposite orders, each by more than any stated margin, and it's otherwise too close to tell if one is within that margin. Signs are counted likewise. A percentage is null where the mean size is within the margin. Agreement between methods doesn't show that they're right.", "quantities": [{"quantity": "the largest rise on the whole way from the reactants to the products, any desorption included, in eV", "methods_and_checks": [{"for": ["0"], "about": "Plane-wave PAW DFT on slabs in VASP 6.6.1, with no zero-point terms. A learned potential proposed the structures, r²SCAN+rVV10 converged them, and any other method is a single point on those. This sort of step missed our check against measurements. Against 2 measured activation energies of water's and methanol's sticking on Si(001), with zero-point terms added, r²SCAN+rVV10 was off by 0.45 eV on average (123% of their mean size), and too low in each. On the same structures the error was 0.27 eV (74%) in HSE06-D3(BJ), 0.33 eV (92%) in rev-vdW-DF2, 0.15 eV (40%) in RPBE. An apparent activation energy of sticking is only a rough measure of the saddle's energy from the gas. No precursor was checked. These checks, and any counts of repeated searches, are from calculations in our DFT code, another code. On our DFT code's structures for 81 cases, VASP's barriers and energies differed from that code's by a mean 0.016 eV in r²SCAN+rVV10 (1.4% of their mean size), by 0.009 eV or less in HSE06-D3(BJ) and RPBE (under 1%), and by 0.031 eV in rev-vdW-DF2 (3%). In the 38 quickest of 64 cases that were repeated whole, r²SCAN+rVV10's values differed by a median 0.013 eV (1%). But three of those searches ended with another path or site, and had values up to fourfold, or 1.5 eV, apart. RPBE has no dispersion term, so can put a state that dispersion binds, as it does a large adsorbed molecule, far too high. The methods' agreement is therefore also counted without it."}, {"for": ["1"], "about": "Plane-wave PAW DFT on slabs in VASP 6.6.1, with no zero-point terms. A learned potential proposed the structures, r²SCAN+rVV10 converged them, and any other method is a single point on those. This sort of step hasn't been checked against measurements. Where 17 of our saddles' energies from the gas were set against experiments, mostly for small molecules on silicon and metals, r²SCAN+rVV10 was off by 0.38 eV on average (70% of their mean size), and too low in 16. On the same structures the error was 0.30 eV (55%) in rev-vdW-DF2, 0.28 eV (51%) in RPBE. These checks, and any counts of repeated searches, are from calculations in our DFT code, another code. On our DFT code's structures for 81 cases, VASP's barriers and energies differed from that code's by a mean 0.016 eV in r²SCAN+rVV10 (1.4% of their mean size), by 0.009 eV or less in HSE06-D3(BJ) and RPBE (under 1%), and by 0.031 eV in rev-vdW-DF2 (3%). In the 38 quickest of 64 cases that were repeated whole, r²SCAN+rVV10's values differed by a median 0.013 eV (1%). But three of those searches ended with another path or site, and had values up to fourfold, or 1.5 eV, apart. RPBE has no dispersion term, so can put a state that dispersion binds, as it does a large adsorbed molecule, far too high. The methods' agreement is therefore also counted without it."}], "members": [{"member": "0", "note": "No saddle was found.", "r²SCAN+rVV10": 0.0}, {"member": "1", "r²SCAN+rVV10": 0.55, "HSE06-D3(BJ)": 0.51, "rev-vdW-DF2": 0.52, "RPBE": 0.64}]}, {"quantity": "the reaction energy, in eV", "methods_and_checks": [{"for": ["0"], "about": "Plane-wave PAW DFT on slabs in VASP 6.6.1, with no zero-point terms. A learned potential proposed the structures, r²SCAN+rVV10 converged them, and any other method is a single point on those. This sort of step missed our check against measurements. Against 2 measured activation energies of water's and methanol's sticking on Si(001), with zero-point terms added, r²SCAN+rVV10 was off by 0.45 eV on average (123% of their mean size), and too low in each. On the same structures the error was 0.27 eV (74%) in HSE06-D3(BJ), 0.33 eV (92%) in rev-vdW-DF2, 0.15 eV (40%) in RPBE. An apparent activation energy of sticking is only a rough measure of the saddle's energy from the gas. No precursor was checked. These checks, and any counts of repeated searches, are from calculations in our DFT code, another code. On our DFT code's structures for 81 cases, VASP's barriers and energies differed from that code's by a mean 0.016 eV in r²SCAN+rVV10 (1.4% of their mean size), by 0.009 eV or less in HSE06-D3(BJ) and RPBE (under 1%), and by 0.031 eV in rev-vdW-DF2 (3%). In the 38 quickest of 64 cases that were repeated whole, r²SCAN+rVV10's values differed by a median 0.013 eV (1%). But three of those searches ended with another path or site, and had values up to fourfold, or 1.5 eV, apart. RPBE has no dispersion term, so can put a state that dispersion binds, as it does a large adsorbed molecule, far too high. The methods' agreement is therefore also counted without it."}, {"for": ["1"], "about": "Plane-wave PAW DFT on slabs in VASP 6.6.1, with no zero-point terms. A learned potential proposed the structures, r²SCAN+rVV10 converged them, and any other method is a single point on those. This sort of step hasn't been checked against measurements. Where 17 of our saddles' energies from the gas were set against experiments, mostly for small molecules on silicon and metals, r²SCAN+rVV10 was off by 0.38 eV on average (70% of their mean size), and too low in 16. On the same structures the error was 0.30 eV (55%) in rev-vdW-DF2, 0.28 eV (51%) in RPBE. These checks, and any counts of repeated searches, are from calculations in our DFT code, another code. On our DFT code's structures for 81 cases, VASP's barriers and energies differed from that code's by a mean 0.016 eV in r²SCAN+rVV10 (1.4% of their mean size), by 0.009 eV or less in HSE06-D3(BJ) and RPBE (under 1%), and by 0.031 eV in rev-vdW-DF2 (3%). In the 38 quickest of 64 cases that were repeated whole, r²SCAN+rVV10's values differed by a median 0.013 eV (1%). But three of those searches ended with another path or site, and had values up to fourfold, or 1.5 eV, apart. RPBE has no dispersion term, so can put a state that dispersion binds, as it does a large adsorbed molecule, far too high. The methods' agreement is therefore also counted without it."}], "members": [{"member": "0", "r²SCAN+rVV10": -2.86, "HSE06-D3(BJ)": -2.89, "rev-vdW-DF2": -2.64, "RPBE": -1.83}, {"member": "1", "r²SCAN+rVV10": -1.24, "HSE06-D3(BJ)": -1.26, "rev-vdW-DF2": -1.12, "RPBE": -1.03}], "agreement": {"margin": 0.03, "all methods but RPBE": {"on_each_member's_sign": {"agree": 2, "disagree": 0}, "on_each_pair's_order": {"agree": 1, "disagree": 0}}, "all methods": {"on_each_member's_sign": {"agree": 2, "disagree": 0}, "on_each_pair's_order": {"agree": 1, "disagree": 0}}, "HSE06-D3(BJ) against r²SCAN+rVV10": {"on_each_member's_sign": {"agree": 2, "disagree": 0}, "on_each_pair's_order": {"agree": 1, "disagree": 0}, "mean_difference": -0.025, "mean_absolute_difference_as_percent_of_the_mean_size": 1.2, "mean_absolute_difference_in_changes_between_members_as_percent_of_their_mean_size": 0.6}, "rev-vdW-DF2 against r²SCAN+rVV10": {"on_each_member's_sign": {"agree": 2, "disagree": 0}, "on_each_pair's_order": {"agree": 1, "disagree": 0}, "mean_difference": 0.17, "mean_absolute_difference_as_percent_of_the_mean_size": 8.3, "mean_absolute_difference_in_changes_between_members_as_percent_of_their_mean_size": 6.2}, "RPBE against r²SCAN+rVV10": {"on_each_member's_sign": {"agree": 2, "disagree": 0}, "on_each_pair's_order": {"agree": 1, "disagree": 0}, "mean_difference": 0.62, "mean_absolute_difference_as_percent_of_the_mean_size": 30.2, "mean_absolute_difference_in_changes_between_members_as_percent_of_their_mean_size": 50.6}}}]}